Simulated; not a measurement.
{"formula": "MgIn2Bi", "space_group": "P4/mmm", "property": "electric field gradients and quadrupole couplings", "method": {"name": "r²SCAN+rVV10", "program": "dft", "known_error": "In our tests on 74 crystals, 83 quadrupole couplings of various elements lay typically 10% from the measured ones, and within 25% four times in five, though small ones can be far off."}, "notes": ["The gradients are for atoms at rest. Vzz is the tensor's principal value of largest size. A coupling is the size of eQVzz/h, for the isotope's tabulated quadrupole moment Q (Stone, IAEA, INDC(NDS)-0833, 2021, and for Bi arXiv:2503.19488). The gradients are calculated with harder PAW data than usual, which can change the gradients at elements other than Bi by about a tenth.", "Spin–orbit coupling is left out, which can move the gradients at and beside In and Bi. In our tests it moved some heavy elements' by next to nothing, and Bi's in Bi₂Se₃ by over half."], "caution": "Some of these results are doubtful; see the notes after them.", "values": {"sites": {"Mg": {"Vzz_1e21_V_per_m2": 1.09, "asymmetry": 0.0, "isotope": "25Mg", "quadrupole_coupling_size_MHz": 5.26, "highest_NQR_line_MHz": 1.58}, "In": {"Vzz_1e21_V_per_m2": 6.29, "asymmetry": 0.8, "isotope": "115In", "quadrupole_coupling_size_MHz": 117, "highest_NQR_line_MHz": 18.5}, "Bi": {"Vzz_1e21_V_per_m2": 48.4, "asymmetry": 0.0, "Vzz_axis": "along c", "isotope": "209Bi", "quadrupole_coupling_size_MHz": 494, "highest_NQR_line_MHz": 82.3}}}, "structure": {"cell": {"a": 4.409, "c": 5.389}, "sites": [["Mg", "1a", 0, 0, 0], ["In", "2e", 0, 0.5, 0.5], ["Bi", "1c", 0.5, 0.5, 0]], "relaxed_in": "r²SCAN+rVV10", "starting_structure": "a calculated one from the Alexandria database"}, "ground_state": {"method": "r²SCAN+rVV10", "program": "dft", "energy_above_hull_meV_per_atom": 92, "magnetic_order": "none"}, "notes_on_the_results": {"notes": ["By Löwdin's projections, Bi's p orbital along the axis of Vzz holds 0.96 electrons, and the two across it 1.33 each on average. These counts move charge from anions to cations, so they compare only between sites with like neighbours, and to about 0.03 electron. In our tests such counts followed large changes of a gradient, but not always those of about 10%.", "At Mg and In, a coarser mesh of k-points may change the gradient by up to a quarter, or by 0.04 × 10²¹ V/m² where it is small."]}, "run_times": {"this_property": ["r²SCAN+rVV10 single point with electric field gradients, 2 runs (4 atoms, 800 eV cutoff): 20 s (3,718 k-points) and 39 s (9,464 k-points) on 16 vCPUs (AMD EPYC).", "r²SCAN+rVV10 single point (4 atoms, 2,016 k-points): 19 s on 4 vCPUs (AMD EPYC).", "Together these used 17 vCPU-minutes."]}}